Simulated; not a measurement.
{"formula": "AgP15", "space_group": "P-1", "property": "point defect", "of": {"defect": "N on P's site", "site": ["P", "2i", 0.3667, 0.5488, 0.6286]}, "method": {"name": "HSE06 supercell at one k-point, with the atoms held where r²SCAN+rVV10 left them after a search in PBEsol, and corrected for its size", "program": "VASP 6.6.1, with our DFT code for the band gap and the permittivities, and pydefect 0.10.1 for the correction", "known_error": "This sort of defect wasn't checked systematically, but donors' levels deeper than 0.1 eV were 0.3 eV from measured ones on average, and anion vacancies' 0.5 eV."}, "notes": ["VASP then ran HSE06 on one of the defect's structures and on the perfect cell, with the atoms held. Those are the states that were stable in r²SCAN or might become so, and the hybrid hasn't tested any other charge. The valence-band top is the perfect cell's highest level, moved by r²SCAN's step from its k-point to the true top, and the gap of 1.6 eV is HSE06's by our DFT code.", "An electron that might trap itself beside it wasn't sought. Only the nearest neighbours are listed, so longer bonds may be left out.", "The remaining notes are on the crystal's structure and ground state.", "The gap in r²SCAN+rVV10 is typically 20 to 30% too narrow, by our tests."], "structure": {"cell": {"a": 6.986, "b": 8.995, "c": 11.19, "alpha": 100.17, "beta": 99.12, "gamma": 106.04}, "sites": [["Ag", "2i", 0.1678, 0.2754, 0.5006], ["P", "2i", 0.0398, 0.8372, 0.3475], ["P", "2i", 0.0568, 0.4525, 0.2275], ["P", "2i", 0.1099, 0.2362, 0.8538], ["P", "2i", 0.1206, 0.6519, 0.6434], ["P", "2i", 0.1682, 0.8271, 0.0722], ["P", "2i", 0.1813, 0.4949, 0.9027], ["P", "2i", 0.1966, 0.0773, 0.1479], ["P", "2i", 0.2446, 0.6856, 0.3464], ["P", "2i", 0.2684, 0.0797, 0.3506], ["P", "2i", 0.2797, 0.8825, 0.7758], ["P", "2i", 0.3667, 0.5488, 0.6286], ["P", "2i", 0.4111, 0.7758, 0.21], ["P", "2i", 0.459, 0.5674, 0.8262], ["P", "2i", 0.449, 0.9979, 0.651], ["P", "2i", 0.4857, 0.177, 0.095]], "relaxed_in": "r²SCAN+rVV10", "starting_structure": "a calculated one from the Materials Project"}, "values": {"host_band_gap_eV": 1.65, "stable_charges": [0], "transition_levels": []}, "ground_state": {"method": "r²SCAN+rVV10", "program": "our DFT code", "energy_above_hull_meV_per_atom": 6, "magnetic_order": "none"}, "notes_on_the_results": {"notes": ["Charges from +2 to −2 were calculated, in a supercell of 64 atoms whose images lie 9.7 Å apart. There, at one k-point, VASP relaxed 17 defect structures with PBEsol, and then, with r²SCAN+rVV10, the best at each charge that the defect held. A relaxation stops, often at its first step in the second functional, once it is predicted to gain under 4 meV more in the first or 8 meV in the second, and that gain is counted. One that runs out of steps may have up to 50 meV left. The size correction (after Kumagai and Oba) uses a static permittivity of 8.7 to 13.1 by axis. Of three sites it is on the one that is lowest at a charge of 0, by 0.46 and 0.56 eV in PBEsol. Its other charges were started only there, and on another site its levels may differ. Of the 15 sites that P has, only three were calculated.", "The defect is neutral at every Fermi level, with no level found in the gap. No positive state was found to be stable in the gap. No negative state was found to be stable in the gap.", "Counting from the valence-band top, the study from r²SCAN+rVV10's energies, in the same gap, has no level in the gap.", "At a charge of 0, it has 2 P at 1.67 Å and 1 Ag at 2.39 Å, where P had 2 P at 2.17 Å and 1 Ag at 2.50 Å, and lies 0.5 Å off the site."]}, "run_times": {"this_property": ["Our DFT code, r²SCAN single point (32 atoms, 18 k-points): 18 s on 4 vCPUs (Intel Xeon 6975P-C).", "Our DFT code, r²SCAN single point (32 atoms, 72 k-points): 4 s on one H100 GPU.", "Our DFT code, r²SCAN single point with band energies, 3 runs (32 atoms, 18 k-points): from 4 s (bands at 30 k-points) to 5 s (bands at 82 k-points) on one H100 GPU, summing to 14 s.", "Our DFT code, r²SCAN single point with band energies (32 atoms, 18 k-points, bands at 15 k-points): 47 s on 4 vCPUs (Intel Xeon 6975P-C).", "Our DFT code, r²SCAN single point with band energies, 2 runs (32 atoms): 8 s (18 k-points, bands at 15 k-points) and 19 s (30 k-points, bands at 4 k-points) on 16 vCPUs.", "Our DFT code, HSE06 single point with band energies (32 atoms, 18 k-points, bands at 4 k-points): 8.5 min on 32 vCPUs (Intel Xeon).", "Our DFT code, r²SCAN DFPT Γ-point phonons, permittivity and Born charges with their ground state (32 atoms, 48 k-points, 480-point k-mesh for the field's response in a reduced basis): 62 min on 32 vCPUs (AMD EPYC).", "pydefect, finite-size charge corrections, 15 runs: 2 to 4 s each on 4 vCPUs (Intel Xeon), summing to 41 s.", "Its runs, timed or not, include those on the perfect crystal, and the semilocal search for the defect's structures."]}}